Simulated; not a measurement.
{"formula": "Cs2NaTlF6", "space_group": "Fm-3m", "property": "elastic stiffness", "method": {"name": "r²SCAN, from the stresses under strains of about 1% with the atoms relaxed, at 0 K", "program": "dft", "known_error": "In our tests of r²SCAN on semiconductors and insulators without moments, the bulk modulus was typically 6% from the measured one (167 crystals), and the shear modulus 4%, mostly too high (57)."}, "notes": ["The constants are the independent ones, in Voigt's notation.", "The first three moduli are a polycrystal's, as Hill's means of Reuss's and Voigt's bounds, and they give the sound speeds and the Debye temperature. The hydrostatic bulk modulus is a single crystal's, in the limit of zero pressure. The minimum conductivity is Cahill's estimate of what vibrations alone would carry in the same solid fully disordered, at high temperature, and isn't the crystal's.", "An elastically stable crystal can still have unstable vibrations.", "The values leave out spin–orbit coupling.", "The remaining notes are on the crystal's structure and ground state.", "The gap of a halide in r²SCAN is typically 25 to 35% too narrow, by our tests."], "structure": {"cell": {"a": 8.99}, "sites": [["Cs", "8c", 0.25, 0.25, 0.25], ["Na", "4a", 0, 0, 0], ["Tl", "4b", 0.5, 0.5, 0.5], ["F", "24e", 0.2576, 0, 0]], "relaxed_in": "r²SCAN", "starting_structure": "a calculated one from the Materials Project"}, "values": {"bulk_modulus_GPa": 39.4, "shear_modulus_GPa": 21.1, "young_modulus_GPa": 53.7, "poisson_ratio": 0.27, "elastically_stable": true, "elastic_constants_GPa": {"C11": 68.3, "C12": 25.0, "C44": 20.7}, "density_g_per_cm3": 5.55, "hydrostatic_bulk_modulus_GPa": 39.4, "bulk_modulus_bounds_GPa": [39.4, 39.4], "shear_modulus_bounds_GPa": [21.1, 21.1], "universal_anisotropy_index": 0.0, "bulk_over_shear_modulus": 1.87, "young_moduli_along_x_y_z_GPa": [54.9, 54.9, 54.9], "linear_compressibilities_along_x_y_z_per_TPa": [8.45, 8.45, 8.45], "longitudinal_sound_speed_km_per_s": 3.49, "transverse_sound_speed_km_per_s": 1.95, "mean_sound_speed_km_per_s": 2.17, "debye_temperature_K": 246, "minimum_lattice_thermal_conductivity_W_per_m_K": 0.59}, "ground_state": {"method": "r²SCAN", "program": "dft", "energy_above_hull_meV_per_atom": 0, "magnetic_order": "none"}, "run_times": {"this_property": ["r²SCAN relaxation in a fixed cell for the elastic constants, 3 runs (10 atoms, 5×5×5 k-mesh): from 9 s (3 steps) to 18 s (4 steps) on 4 vCPUs (AMD EPYC), summing to 43 s."]}}